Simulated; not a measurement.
{"series": "Loss of an alkene from X in TiCl3X, in the gas", "what_changes": "the ligand X", "about": "These values are gathered from the members' own records, and the series may have further members that aren't given here. A pair of members is compared in the methods that have both. The methods disagree on it if two put it in opposite orders, each by more than any stated margin, and it's otherwise too close to tell if one is within that margin. Signs are counted likewise. A percentage is null where the mean size is within the margin. Agreement between methods doesn't show that they're right.", "quantities": [{"quantity": "the reaction's enthalpy at 298 K, in kJ/mol", "methods_and_checks": ["Single points, in Gaussian bases, on PBE0-D3(BJ) structures, with shared vibrational and spin–orbit terms. CCSD(T) is in a triple-zeta basis, with MP2's correction to quadruple zeta. A member may never have been made. The check that follows covers only the members that are marked as within it. On 16 measured enthalpies of reductive elimination (of H2, CH4, SiH4 or a halogen, mostly from groups 13 and 14), ωB97M-V is off by a mean of 11 kJ/mol (3.7%), and passes the marks that were set beforehand."], "members": [{"member": "TiCl3(NHEt) (X = NHEt, ethylamido)", "ωB97M-V": 81.7, "PBE0-D3(BJ)": 98.1, "r²SCAN-D4": 88.9, "ωB97M(2)": 88.8, "CCSD(T)": 84.4}, {"member": "TiCl3(NHiPr) (X = NHiPr, isopropylamido)", "ωB97M-V": 84.6, "PBE0-D3(BJ)": 97.1, "r²SCAN-D4": 88.8, "ωB97M(2)": 93.3, "CCSD(T)": 90.5}, {"member": "TiCl3(NHtBu) (X = NHtBu, tert-butylamido)", "ωB97M-V": 81.2, "PBE0-D3(BJ)": 89.8, "r²SCAN-D4": 82.1, "ωB97M(2)": 91.0, "CCSD(T)": 89.9}, {"member": "TiCl3(NEtMe) (X = NEtMe, ethylmethylamido)", "ωB97M-V": 90.5, "PBE0-D3(BJ)": 105.4, "r²SCAN-D4": 96.7, "ωB97M(2)": 98.3, "CCSD(T)": 93.6}, {"member": "TiCl3(NEt2) (X = NEt2, diethylamido)", "ωB97M-V": 86.2, "PBE0-D3(BJ)": 100.9, "r²SCAN-D4": 91.7, "ωB97M(2)": 93.9, "CCSD(T)": 89.1}, {"member": "TiCl3(OEt) (X = OEt, ethoxo)", "ωB97M-V": 79.2, "PBE0-D3(BJ)": 95.0, "r²SCAN-D4": 88.2, "ωB97M(2)": 88.0, "CCSD(T)": 82.7}, {"member": "TiCl3(OiPr) (X = OiPr, isopropoxo)", "ωB97M-V": 87.2, "PBE0-D3(BJ)": 98.8, "r²SCAN-D4": 93.8, "ωB97M(2)": 97.5, "CCSD(T)": 93.7}, {"member": "TiCl3(OtBu) (X = OtBu, tert-butoxo)", "ωB97M-V": 92.3, "PBE0-D3(BJ)": 99.8, "r²SCAN-D4": 96.4, "ωB97M(2)": 104.1, "CCSD(T)": 101.6}, {"member": "TiCl3(StBu) (X = StBu, tert-butanethiolato)", "ωB97M-V": 80.7, "PBE0-D3(BJ)": 91.8, "r²SCAN-D4": 83.9, "ωB97M(2)": 89.5, "CCSD(T)": 88.0}], "agreement": {"margin": 4.0, "all methods": {"on_each_member's_sign": {"agree": 9, "disagree": 0}, "on_each_pair's_order": {"agree": 8, "disagree": 4, "too_close_to_tell": 24}}, "PBE0-D3(BJ) against ωB97M-V": {"on_each_member's_sign": {"agree": 9, "disagree": 0}, "on_each_pair's_order": {"agree": 14, "disagree": 0, "too_close_to_tell": 22}, "mean_difference": 12.6, "mean_absolute_difference_as_percent_of_the_mean_size": 14.8, "mean_absolute_difference_in_changes_between_members_as_percent_of_their_mean_size": 69.1}, "r²SCAN-D4 against ωB97M-V": {"on_each_member's_sign": {"agree": 9, "disagree": 0}, "on_each_pair's_order": {"agree": 18, "disagree": 0, "too_close_to_tell": 18}, "mean_difference": 5.21, "mean_absolute_difference_as_percent_of_the_mean_size": 6.1, "mean_absolute_difference_in_changes_between_members_as_percent_of_their_mean_size": 52.3}, "ωB97M(2) against ωB97M-V": {"on_each_member's_sign": {"agree": 9, "disagree": 0}, "on_each_pair's_order": {"agree": 21, "disagree": 0, "too_close_to_tell": 15}, "mean_difference": 8.98, "mean_absolute_difference_as_percent_of_the_mean_size": 10.6, "mean_absolute_difference_in_changes_between_members_as_percent_of_their_mean_size": 31.2}, "CCSD(T) against ωB97M-V": {"on_each_member's_sign": {"agree": 9, "disagree": 0}, "on_each_pair's_order": {"agree": 17, "disagree": 0, "too_close_to_tell": 19}, "mean_difference": 5.54, "mean_absolute_difference_as_percent_of_the_mean_size": 6.5, "mean_absolute_difference_in_changes_between_members_as_percent_of_their_mean_size": 56.2}}}, {"quantity": "the saddle point's enthalpy over the separate reactants at 298 K, in kJ/mol", "methods_and_checks": ["Single points, in Gaussian bases, on PBE0-D3(BJ) structures, with shared vibrational and spin–orbit terms. CCSD(T) is in a triple-zeta basis, with MP2's correction to quadruple zeta. A member may never have been made. The check that follows covers only the members that are marked as within it. A check on 9 measured activation energies (of β-hydride elimination from alkyls of B, Al and Ga, and of the decay of SiH4, Si2H6 and GeH4) missed its marks, as only 5 gave a saddle in PBE0. With ωB97M-V added for such saddles, 9 of the same cases give one, and ωB97M-V is off by a mean of 10 kJ/mol (6.3%), and most on Si2H6, whose saddle lies under its products. Its changes between like molecules are 83% off, and too few are clear for a verdict."], "members": [{"member": "TiCl3(NHEt) (X = NHEt, ethylamido)", "ωB97M-V": 299.3, "PBE0-D3(BJ)": 295.2, "r²SCAN-D4": 279.1, "ωB97M(2)": 296.5, "CCSD(T)": 298.1}, {"member": "TiCl3(NHiPr) (X = NHiPr, isopropylamido)", "ωB97M-V": 267.3, "PBE0-D3(BJ)": 267.1, "r²SCAN-D4": 253.1, "ωB97M(2)": 266.3, "CCSD(T)": 271.9}, {"member": "TiCl3(NEtMe) (X = NEtMe, ethylmethylamido)", "ωB97M-V": 298.4, "PBE0-D3(BJ)": 292.6, "r²SCAN-D4": 275.8, "ωB97M(2)": 293.5, "CCSD(T)": 295.5}, {"member": "TiCl3(NEt2) (X = NEt2, diethylamido)", "ωB97M-V": 293.6, "PBE0-D3(BJ)": 288.1, "r²SCAN-D4": 271.1, "ωB97M(2)": 288.2, "CCSD(T)": 290.2}, {"member": "TiCl3(OEt) (X = OEt, ethoxo)", "ωB97M-V": 228.5, "PBE0-D3(BJ)": 234.0, "r²SCAN-D4": 222.4, "ωB97M(2)": 223.0, "CCSD(T)": 231.5}, {"member": "TiCl3(OiPr) (X = OiPr, isopropoxo)", "ωB97M-V": 191.5, "PBE0-D3(BJ)": 198.2, "r²SCAN-D4": 188.3, "ωB97M(2)": 186.4, "CCSD(T)": 199.2}, {"member": "TiCl3(OtBu) (X = OtBu, tert-butoxo)", "ωB97M-V": 156.1, "PBE0-D3(BJ)": 163.1, "r²SCAN-D4": 154.1, "ωB97M(2)": 153.9, "CCSD(T)": 170.3}, {"member": "TiCl3(StBu) (X = StBu, tert-butanethiolato)", "note": "PBE0-D3(BJ) gave no saddle here that could be followed down to both sides, so for this barrier the structures and vibrations of the saddle and the reactants are ωB97M-V's. ", "ωB97M-V": 144.0, "PBE0-D3(BJ)": 143.8, "r²SCAN-D4": 132.8, "ωB97M(2)": 146.7, "CCSD(T)": 154.9}], "agreement": {"margin": 4.0, "all methods": {"on_each_member's_sign": {"agree": 8, "disagree": 0}, "on_each_pair's_order": {"agree": 27, "disagree": 0, "too_close_to_tell": 1}}, "PBE0-D3(BJ) against ωB97M-V": {"on_each_member's_sign": {"agree": 8, "disagree": 0}, "on_each_pair's_order": {"agree": 27, "disagree": 0, "too_close_to_tell": 1}, "mean_difference": 0.425, "mean_absolute_difference_as_percent_of_the_mean_size": 1.9, "mean_absolute_difference_in_changes_between_members_as_percent_of_their_mean_size": 8.4}, "r²SCAN-D4 against ωB97M-V": {"on_each_member's_sign": {"agree": 8, "disagree": 0}, "on_each_pair's_order": {"agree": 27, "disagree": 0, "too_close_to_tell": 1}, "mean_difference": -12.7, "mean_absolute_difference_as_percent_of_the_mean_size": 5.4, "mean_absolute_difference_in_changes_between_members_as_percent_of_their_mean_size": 13.3}, "ωB97M(2) against ωB97M-V": {"on_each_member's_sign": {"agree": 8, "disagree": 0}, "on_each_pair's_order": {"agree": 27, "disagree": 0, "too_close_to_tell": 1}, "mean_difference": -3.03, "mean_absolute_difference_as_percent_of_the_mean_size": 1.6, "mean_absolute_difference_in_changes_between_members_as_percent_of_their_mean_size": 4.2}, "CCSD(T) against ωB97M-V": {"on_each_member's_sign": {"agree": 8, "disagree": 0}, "on_each_pair's_order": {"agree": 27, "disagree": 0, "too_close_to_tell": 1}, "mean_difference": 4.11, "mean_absolute_difference_as_percent_of_the_mean_size": 2.5, "mean_absolute_difference_in_changes_between_members_as_percent_of_their_mean_size": 10.3}}}]}